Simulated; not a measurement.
{"formula": "CrAmTeO6", "space_group": "P-31c", "property": "Bader charges", "method": {"name": "r²SCAN+U (U = 1 eV on Cr), with Bader's analysis of the density", "program": "our DFT code", "known_error": "In our tests on over 100 crystals, our DFT code's and VASP's mean charges of an element differed by 0.01 e in the median, and by about 0.3 e at most, in perchlorates, where our DFT code's match a calculation with all the electrons."}, "notes": ["A Bader charge is not an oxidation state: in a salt it's usually smaller, and in an alloy it also counts how the atoms share the space.", "Our own script averages the atoms' charges, and gives any maximum of the density on a bond between two like atoms of a non-metal or metalloid to those atoms.", "The values leave out spin–orbit coupling.", "The remaining notes are on the crystal's structure and ground state.", "Nearly all the compounds of Am from which the hull is built are copies of like elements' compounds, so a missing competing phase is likelier than usual.", "A partly filled 5f shell has several states in r²SCAN, and a calculation can end in one that is up to 0.1 eV per atom above the lowest, with another gap and another ranking of the magnetic orders. In our tests against measurement, r²SCAN bound trivalent americium too weakly, by about 0.8 eV for each Am atom, and tetravalent by 0.4. So it can make americium divalent where it really isn't.", "The ground state's moments on americium are the spins alone, without the orbital moments that spin–orbit coupling brings. In trivalent americium, the usual kind, the orbital moment cancels the spin, so americium may really have no moment.", "r²SCAN puts the filled 5f levels of americium too high and the empty ones too low, so the real gap may be much wider than r²SCAN's, as it was by 1.5 to 2 eV in our tests of three dioxides.", "With spin–orbit coupling a gap in r²SCAN+U is usually too narrow, so it needn't be nearer the real one than the gap without.", "r²SCAN+U can choose the wrong magnetic order, or give one to a crystal that really has none."], "caution": "The crystal's structure or ground state is in some doubt; see the notes after the results.", "structure": {"cell": {"a": 5.151, "c": 10.153}, "sites": [["Cr", "2c", "1/3", "2/3", 0.25], ["Am", "2b", 0, 0, 0], ["Te", "2d", "2/3", "1/3", 0.25], ["O", "12i", 0.0082, 0.3711, 0.644]], "relaxed_in": "r²SCAN+U (U = 1 eV on Cr)", "starting_structure": "a guess, made by putting other elements into another crystal's structure, with its cell estimated from like compounds, by learned potentials and a fit to DFT's volumes"}, "values": {"mean_charges_e": {"Cr": 1.89, "Am": 2.25, "Te": 3.41, "O": -1.26}, "mean_basin_volumes_Å3": {"Cr": 7.7, "Am": 18.4, "Te": 8.5, "O": 13.7}}, "ground_state": {"method": "r²SCAN+U", "program": "our DFT code", "energy_above_hull_meV_per_atom": 0, "magnetic_order": "antiferromagnetic"}, "notes_on_the_results": {"notes": ["The remaining notes are on the crystal's structure and ground state.", "In its magnetic order, a distortion strains the crystal by up to 0.7% and shifts atoms by up to 0.02 Å, which is averaged out in the structure that is given.", "The ground state's band edges weren't searched for again with spin–orbit coupling, so its gap with that may be too wide."]}, "run_times": {"this_property": ["Our DFT code, r²SCAN+U single point with Bader charges (36 atoms, 90 k-points, spin-polarised): 1.7 min on 16 vCPUs (Intel Xeon)."]}}